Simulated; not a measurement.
{"material": "amorphous Ta₅₀Al₃₁Zr₁₉ oxide", "family": "amorphous high-κ oxides", "design": {"base": "Ta", "second": "Zr", "second_percent": 19, "third": "Al", "third_percent": 31, "fourth": null, "fourth_percent": 0, "nitrogen": 0}, "nominal_atomic_percent": {"Al": 10.02, "O": 67.69, "Ta": 16.16, "Zr": 6.14}, "method": "One cell of this glass, which learned potentials quenched from the melt and DFT then relaxed. One cell's values scatter about the glass's. Springs kept the hot anions from pairing. So fast a quench leaves more disorder than a real glass has, and the composition may really crystallise or unmix. VASP then calculated the cells in r²SCAN+rVV10 at one k-point, without spin. A cell counts as relaxed if no force is over 0.15 eV/Å. A learned potential proposes how the ions follow a strain or a field, and directions in which it slides are pinned. That can leave one cell's modulus a fifth too high. The moduli are Voigt's averages, an upper bound. Neighbours are counted within 1.32 times the cation's usual distance to its three nearest anions, and their means are over the cations. The mean bond length averages each kind of bond's median. The formation energy is from the elements' crystals and molecules, whose runs had their own cutoff and k-meshes, with no correction. The electrons' responses are plain r²SCAN's. The spectrum is of independent electrons on a finer mesh, with the empty bands raised by HSE06's shift. Tauc's line is fitted where α is 30,000 to 200,000 per cm, and no gap is given where it ends well below the cells' lowest transitions. The index is at 633 nm, from ε∞ in a finite field, with that spectrum's dispersion.", "check_against_measurements": {"summary": "Against measurements on dense films and bulk glasses of oxides and oxynitrides, this method's mean error, and its root-mean-square error in a change, were: density 1% low and 5% (45 cases); Young's modulus 18% low and 21% (29 cases); index 1% high and 3% (34 cases); dielectric constant κ 3% low and 37% (76 cases); Tauc gap 13% low and 23% (31 cases, and 1 with no value). Over amorphous materials of all sorts, they were 1% high and 2% for 50 bond lengths, and 1% high and 13% for 53 coordination numbers. No formation energy or thermal conductivity was compared.", "properties": {"density": {"bar": "met", "least_change_taken_as_resolved": "12%"}, "Young's modulus": {"bar": "missed, with an error in a change of 21% (23% among films), against a bar of 11% and 64% for predicting no change", "least_change_taken_as_resolved": "26%"}, "refractive index": {"bar": "missed, with an error in a change of 4.1% among films, against a bar of 3.5% and 19% for predicting no change", "least_change_taken_as_resolved": "7%"}, "dielectric constant κ": {"bar": "missed, with an error in a change of 37% (45% among films), against a bar of 15% and 90% for predicting no change", "least_change_taken_as_resolved": "57%"}, "Tauc gap": {"bar": "missed, with an error in a change of 23%, against a bar of 9% and 39% for predicting no change", "least_change_taken_as_resolved": "26%"}, "mean bond length": {"bar": "missed, with an error in a change of 2.7% among films, against a bar of 2% and 22% for predicting no change", "least_change_taken_as_resolved": "4%"}, "mean coordination number": {"bar": "missed, with an error in a change of 13% (15% among films), against a bar of 10% and 69% for predicting no change", "least_change_taken_as_resolved": "17%"}}}, "atoms_in_the_cell": {"Al": 10, "O": 67, "Ta": 16, "Zr": 6}, "density_g_per_cm3": 6.445, "youngs_modulus_gpa": 118.731, "mean_coordination": 5.656, "mean_bond_length_angstrom": 1.967, "formation_energy_ev_per_atom": -3.174, "bulk_modulus_gpa": 86.596, "shear_modulus_gpa": 46.69, "failures": [], "structure_from_the_learned_potential": {"cubic_cell_side_angstrom": 10.8, "positions_angstrom": {"Al": [[3.429, 0.476, 1.946], [5.691, 8.802, 2.67], [6.495, 3.731, 9.433], [8.68, 9.44, 3.42], [2.275, 0.218, 9.815], [9.373, 4.932, 7.58], [1.69, 5.949, 3.856], [4.956, 10.565, 10.196], [5.958, 0.422, 3.861], [10.183, 7.1, 9.418]], "O": [[3.489, 6.557, 7.063], [5.971, 5.364, 10.156], [9.889, 8.774, 9.944], [1.041, 7.707, 7.053], [10.656, 5.818, 8.285], [1.287, 10.331, 8.521], [8.444, 2.078, 6.863], [8.461, 10.457, 0.124], [2.606, 5.106, 9.529], [7.101, 0.905, 5.146], [1.083, 4.208, 0.667], [7.836, 3.74, 4.757], [0.795, 0.206, 0.28], [0.171, 2.57, 8.202], [3.413, 2.2, 2.348], [3.908, 0.193, 8.843], [6.298, 9.51, 9.658], [8.107, 1.769, 2.242], [2.626, 2.122, 7.32], [5.813, 0.713, 0.603], [7.278, 2.01, 9.421], [0.725, 6.178, 2.407], [2.144, 10.71, 3.08], [0.996, 9.612, 4.848], [10.113, 10.278, 2.525], [4.875, 7.937, 3.988], [6.996, 3.337, 0.564], [9.525, 6.53, 3.981], [9.315, 0.007, 4.586], [8.476, 7.619, 8.461], [10.08, 3.874, 6.34], [9.374, 4.314, 2.787], [3.39, 10.512, 0.353], [0.697, 4.78, 4.775], [4.598, 10.218, 2.723], [3.25, 5.094, 3.82], [5.308, 4.497, 2.361], [7.361, 9.579, 7.21], [6.091, 7.082, 6.303], [8.671, 5.95, 6.315], [2.174, 2.052, 10.151], [0.413, 1.963, 2.781], [10.024, 6.281, 0.202], [9.603, 2.136, 10.683], [5.856, 7.764, 1.311], [0.414, 1.328, 5.659], [5.8, 2.209, 3.382], [1.101, 8.342, 1.086], [2.501, 7.346, 4.597], [4.76, 10.571, 5.078], [6.432, 3.961, 7.548], [5.375, 4.535, 5.051], [2.876, 9.856, 6.388], [4.636, 3.198, 9.252], [9.083, 8.19, 2.031], [1.333, 7.242, 9.593], [7.011, 9.926, 3.058], [1.964, 4.425, 7.285], [8.94, 0.279, 8.454], [9.889, 9.677, 6.723], [7.54, 5.734, 1.833], [3.616, 6.217, 1.01], [2.367, 2.858, 4.732], [5.966, 1.368, 7.279], [8.565, 4.083, 8.857], [8.169, 8.457, 4.863], [4.585, 2.375, 5.53]], "Ta": [[0.955, 9.529, 6.868], [6.437, 2.891, 6.08], [7.764, 7.703, 6.478], [9.496, 4.812, 4.67], [1.153, 3.052, 6.122], [8.428, 0.233, 6.342], [0.363, 0.442, 3.906], [9.376, 6.291, 2.001], [5.501, 5.924, 1.039], [7.541, 1.402, 0.496], [8.093, 9.496, 9.195], [2.886, 3.292, 8.9], [1.906, 6.246, 8.001], [10.579, 9.504, 0.812], [9.238, 2.256, 8.757], [4.09, 3.299, 3.782]], "Zr": [[1.681, 6.16, 0.557], [4.423, 6.34, 5.231], [4.19, 0.728, 6.829], [7.256, 3.594, 2.586], [0.579, 2.387, 0.839], [3.155, 9.34, 4.399]]}}, "structure_relaxed_by_dft": {"cubic_cell_side_angstrom": 10.722, "positions_angstrom": {"Al": [[3.353, 0.482, 1.918], [5.652, 8.769, 2.62], [6.462, 3.71, 9.371], [8.612, 9.417, 3.407], [2.238, 0.21, 9.763], [9.357, 4.86, 7.513], [1.677, 5.923, 3.81], [4.905, 10.421, 10.162], [5.894, 0.44, 3.8], [10.134, 7.057, 9.299]], "O": [[3.508, 6.577, 6.971], [5.937, 5.368, 10.021], [9.822, 8.712, 9.877], [1.033, 7.743, 7.005], [10.646, 5.755, 8.189], [1.217, 10.298, 8.48], [8.441, 2.076, 6.824], [8.402, 10.366, 0.161], [2.622, 5.126, 9.435], [7.078, 1.073, 4.964], [1.102, 4.19, 0.648], [7.791, 3.733, 4.698], [0.789, 0.228, 0.345], [0.229, 2.599, 8.194], [3.262, 2.221, 2.242], [3.888, 0.145, 8.795], [6.236, 9.363, 9.657], [8.011, 1.784, 2.258], [2.658, 2.098, 7.318], [5.748, 0.71, 0.601], [7.237, 2.0, 9.359], [0.707, 6.137, 2.369], [2.099, 10.671, 3.091], [0.915, 9.452, 4.769], [10.013, 10.254, 2.539], [4.863, 7.868, 3.914], [6.956, 3.342, 0.547], [9.466, 6.506, 3.937], [9.194, 0.042, 4.628], [8.457, 7.498, 8.393], [10.041, 3.78, 6.276], [9.312, 4.303, 2.713], [3.339, 10.366, 0.367], [0.721, 4.754, 4.741], [4.533, 10.176, 2.719], [3.211, 5.037, 3.777], [5.231, 4.494, 2.295], [7.217, 9.398, 7.218], [6.097, 6.928, 6.223], [8.684, 5.872, 6.242], [2.184, 2.022, 10.131], [0.339, 2.008, 2.891], [9.952, 6.234, 0.156], [9.557, 2.118, 10.651], [5.827, 7.769, 1.242], [0.517, 1.147, 5.81], [5.651, 2.187, 3.271], [1.1, 8.29, 1.097], [2.498, 7.298, 4.546], [4.814, 10.416, 5.076], [6.387, 3.856, 7.491], [5.35, 4.444, 4.949], [2.78, 9.921, 6.299], [4.628, 3.144, 9.221], [9.025, 8.162, 2.001], [1.333, 7.254, 9.496], [6.956, 9.898, 3.005], [2.027, 4.407, 7.187], [8.78, 0.272, 8.425], [9.669, 9.579, 6.717], [7.455, 5.736, 1.825], [3.591, 6.248, 1.015], [2.336, 2.746, 4.707], [6.159, 1.105, 7.136], [8.533, 4.065, 8.811], [8.086, 8.387, 4.792], [4.583, 2.31, 5.529]], "Ta": [[0.84, 9.572, 6.795], [6.433, 2.884, 5.955], [7.745, 7.618, 6.416], [9.48, 4.78, 4.608], [1.168, 2.978, 6.16], [8.149, 0.253, 6.361], [0.32, 0.445, 3.964], [9.327, 6.251, 1.958], [5.48, 5.925, 0.991], [7.49, 1.38, 0.514], [8.021, 9.368, 9.156], [2.873, 3.276, 8.882], [1.925, 6.252, 7.909], [10.471, 9.438, 0.838], [9.197, 2.233, 8.739], [3.991, 3.241, 3.741]], "Zr": [[1.687, 6.161, 0.523], [4.418, 6.291, 5.146], [4.24, 0.665, 6.804], [7.156, 3.615, 2.553], [0.616, 2.382, 0.935], [3.115, 9.286, 4.362]]}}, "run_times": ["melt and quench on the learned potential PET-MAD-S 1.6, 4 runs (99 atoms): 3,850 to 4,087 s each on 4 vCPUs (Intel Xeon).", "r²SCAN+rVV10 relaxation in VASP, 6 runs (99 atoms): 561 to 1,331 s each on 16 vCPUs (AMD EPYC).", "r²SCAN response to a field in VASP, 4 runs (99 atoms): 965 to 2,912 s each on 16 vCPUs (AMD EPYC, Intel Xeon).", "r²SCAN+rVV10 force constants in VASP, 4 runs (99 atoms): 609 to 785 s each on 16 vCPUs (AMD EPYC).", "r²SCAN+rVV10 elastic constants in VASP, 5 runs (99 atoms): 813 to 1,848 s each on 16 vCPUs (AMD EPYC, Intel Xeon).", "HSE06 levels in VASP, 4 runs (99 atoms): 145 to 275 s each on 16 vCPUs (AMD EPYC, Intel Xeon).", "r²SCAN optical spectrum in VASP, 4 runs (99 atoms): 613 to 1,094 s each on 16 vCPUs (AMD EPYC, Intel Xeon).", "melt and quench on the learned potential PET-MAD-S 1.6 (with VASP's single points, to correct its pressure), 2 runs (99 atoms): 8,200 to 8,402 s each on 4 vCPUs (AMD EPYC).", "r²SCAN+rVV10 elastic constants in VASP, with no result: 1,126 s on 16 vCPUs (AMD EPYC)."]}